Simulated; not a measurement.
{"formula": "La2HfO5", "space_group": "Pnma", "property": "refractive index and optical absorption", "method": {"name": "r²SCAN by independent particles, moved to HSE06's gap, without excitons, local fields, phonons or spin–orbit coupling", "program": "dft", "known_error": "In our tests on 54 crystals with direct gaps over 1.2 eV, it missed the refractive index measured below the gap by 3% on average, while Abbe numbers were about a quarter too high, and absorption near the edge was often only half the measured."}, "notes": ["r²SCAN misplaces the f levels of La, so the transitions from or to them are unreliable.", "The remaining notes are on the crystal's structure and ground state.", "The gap in r²SCAN is typically 20 to 30% too narrow, by our tests."], "caution": "The crystal's structure or ground state is in some doubt; see the notes after the results.", "values": {"refractive_index_at_long_wavelengths": 1.99, "electronic_permittivity": 3.96, "refractive_index_at_589_nm": 2.02, "refractive_index_at_589_nm_by_polarisation": {"along a": 2.02, "along b": 2.03, "along c": 2.02}, "birefringence_at_long_wavelengths": 0.016, "birefringence_at_589_nm": 0.016, "abbe_number": 41, "onset_of_direct_absorption_at_1_per_μm_eV": 5.52, "onset_above_band_gap_eV": 0.23, "onset_of_direct_absorption_at_10_per_μm_eV": 6.12, "direct_absorption_at_589_nm_per_μm": 0, "efficiency_of_an_ideal_solar_cell_0.5_μm_thick_by_direct_absorption_percent": 0.0}, "structure": {"cell": {"a": 7.744, "b": 3.899, "c": 16.476}, "sites": [["La", "4c", 0.1156, 0.25, 0.083], ["La", "4c", 0.1339, 0.25, 0.7433], ["Hf", "4c", 0.1211, 0.25, 0.4291], ["O", "4c", 0.2834, 0.25, 0.3322], ["O", "4c", 0.3486, 0.25, 0.498], ["O", "4c", 0.3942, 0.25, 0.6733], ["O", "4c", 0.4097, 0.25, 0.9657], ["O", "4c", 0.4112, 0.25, 0.151]], "relaxed_in": "r²SCAN", "starting_structure": "a calculated one from the Alexandria database"}, "ground_state": {"method": "r²SCAN", "program": "dft", "energy_above_hull_meV_per_atom": 27, "magnetic_order": "none"}, "notes_on_the_results": {"notes": ["Every transition is moved up by 0.92 eV, which makes the least direct gap 5.29 eV, as in HSE06. That is also its band gap.", "The transition across r²SCAN's least direct gap, at Γ, is forbidden or nearly so: its Kane energy 2|p|²/m is under 0.01 eV. The first transition at that point whose mean Kane energy is 1 eV or more lies 0.85 eV higher.", "Some polarisation reaches 1 per μm at 5.51 eV, and at 5.67 eV all of them do, a spread of 0.16 eV. By axis, it is first reached at 5.51 eV along a, 5.67 eV along b and 5.54 eV along c.", "Up to 12 eV, the mean ε₂, smoothed, has peaks of 5.5 at 8.2 eV and 5.6 at 10.8 eV.", "The onsets share the error of HSE06's gap. In our tests on crystals other than halides to which it gave 4 to 6 eV, HSE06 missed 14 measured band gaps by 0.4 eV on average, nearly always too narrow, and 28 edges of absorption by as much, either way.", "The remaining notes are on the crystal's structure and ground state.", "Learned potentials relaxed some other structures of this formula and put them higher, and DFT didn't calculate them, so one may still be lower."]}, "run_times": {"this_property": ["HSE06 single point with band energies (32 atoms, 18 k-points, bands at 6 k-points): 60 s on 16 vCPUs (AMD EPYC).", "r²SCAN single point with independent-particle optics (32 atoms, 36 k-points, 219 empty bands): 12 min on 16 vCPUs (AMD EPYC).", "r²SCAN single point with independent-particle optics (32 atoms, 36 k-points, 1 k-point for the optics, 174 empty bands): 75 s on 4 vCPUs (AMD EPYC).", "Together these used 3.4 vCPU-hours."]}}